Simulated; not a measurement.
{"formula": "TlAuI3", "space_group": "C2/m", "property": "effective masses", "method": {"name": "r²SCAN+rVV10 without spin–orbit coupling or phonons, as the bare bands' conductivity masses, averaged over each edge's carriers at 300 K", "program": "The DFT code and BoltzTraP2 26.3.1", "known_error": "In our tests against HSE06 with spin–orbit coupling, r²SCAN's mean masses were 8% off for the electrons of 12 semiconductors and 13% off for the holes of nine, which were mostly too light."}, "notes": ["A carrier's mass is the harmonic mean over directions.", "The distance to the next band is the least at one k-point, among the states within 0.1 eV of the edge.", "Spin–orbit coupling on its heavy atoms can change the masses markedly.", "Coordinates of k are in the reciprocal axes of the conventional cell."], "caution": "The crystal's structure or ground state is in some doubt; see the notes after the results.", "structure": {"cell": {"a": 12.472, "b": 7.799, "c": 8.568, "beta": 115.45}, "sites": [["Tl", "4i", 0.2013, 0, 0.7054], ["Au", "2a", 0, 0, 0], ["Au", "2d", 0, 0.5, 0.5], ["I", "4i", 0.2306, 0, 0.1245], ["I", "8j", 0.0525, 0.2603, 0.3207]], "relaxed_in": "r²SCAN+rVV10", "starting_structure": "a calculated one from the Alexandria database"}, "values": {"electron_mass_mₑ": 0.35, "electron_masses_by_direction_mₑ": {"along c": 0.17, "along b": 0.4, "normal to the bc plane": 25}, "electron_density_of_states_mass_mₑ": 1.5, "effective_density_of_conduction_states_at_300_K_per_cm3": 4.6e+19, "conduction_bottom_at": "zone-boundary point k = (0.5, 0.5, 0)", "distance_to_the_next_conduction_band_eV": 2.43, "hole_mass_mₑ": 0.67, "hole_masses_by_direction_mₑ": {"along c": 0.45, "along b": 0.6, "normal to the bc plane": 1.7}, "hole_density_of_states_mass_mₑ": 1.6, "effective_density_of_valence_states_at_300_K_per_cm3": 5e+19, "valence_top_at": "near k = (0.6, 0, −0.52)", "distance_to_the_next_valence_band_eV": 0.12}, "ground_state": {"method": "r²SCAN+rVV10", "program": "dft", "energy_above_hull_meV_per_atom": 13, "magnetic_order": "none"}, "notes_on_the_results": {"notes": ["The remaining notes are on the crystal's structure and ground state.", "The crystal lies 13 meV per atom above another structure of this formula, one built by analogy with a form of KAuI₃, in space group P2_1/c.", "In our tests on compounds of Rh, Ir, Pd, Pt or Au with oxygen or a halogen, so narrow a gap in r²SCAN+rVV10 was typically 45 to 65% narrower than HSE06's, which may itself be too wide."]}, "run_times": {"this_property": ["r²SCAN+rVV10 single point with band energies, 6 runs (10 atoms, 60 k-points): from 6 s (bands at 46 k-points) to 48 s (bands at 265 k-points) on 16 vCPUs, summing to 2.9 min.", "r²SCAN+rVV10 single point with band energies (10 atoms, 60 k-points, bands at 1 k-point): 22 s on 4 vCPUs (Intel Xeon).", "BoltzTraP2, band interpolation and Boltzmann transport (10 atoms, 5 bands, 819 irreducible k-points): 23 s on 4 vCPUs (Intel Xeon).", "Together these used 50 vCPU-minutes."]}}